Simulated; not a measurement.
{"step": "C2* → 2 C*", "face": "η₂-CuAl(001)", "about": "Part of a network of reactions for the thermal atomic layer deposition of CuAl on itself. The slab was cut from the crystal at rev-vdW-DF2's lattice (a = 12.064, b = 4.085, c = 6.914 Å), and is 11.3 Å thick, with its lowest 70% of atoms held and Al and Cu outermost. That cell is monoclinic, with β = 124.9°. In rev-vdW-DF2 it had the lowest surface energy of 43 endings of 6 low-index faces that aren't polar, each in its smallest cell, at chemical potentials midway between those of the film's equilibria with its two neighbouring solids. In rev-vdW-DF2's tests of this slab with Cl, CO and an adatom, a finer k-mesh than the energies' moved an energy of adsorption by up to 0.02 eV (1.6%), a wider cell (where the site was the same) by 0.01 eV (1.1%), and more held layers by 0.05 eV (3.6%), where the percentages are of those energies' mean size. The film is taken to be this form of the crystal, though it may grow in another, or be amorphous.", "method": "Plane-wave PAW DFT in our DFT code. rev-vdW-DF2 made the structures and vibrations, from starts that learned potentials proposed, and r²SCAN+rVV10, optB88-vdW and RPBE are single points on those structures. optB88-vdW is close kin to rev-vdW-DF2, so their agreement shows little, and RPBE has no dispersion, so it binds large fragments too weakly. A star marks what is adsorbed. Each fragment is alone in its cell on a clean face, where a film that grows is crowded and rough. Energies are electronic, with no zero-point energy unless they say so. The slab is Al60Cu55, with its lowest 80 atoms held, in a cell of 1.23 nm² by 25 Å, with a dipole correction. Its k-mesh is 2×2 shifted for structures and 3×3 shifted for energies, which are extrapolated from a Gaussian smearing of 0.2 eV. Each energy had a search for lower electronic states. rev-vdW-DF2's also tested for a magnet, and the other methods have spin only where it found one. Wavenumbers are with the slab held still, so by the reduced mass the stretch of a bond to one of its atoms is too low, by up to about half where that atom is much the lighter. Reactants and products are each at their lowest found, and apart, from runs that aren't among those timed here. Atoms count as bonded within 1.22 times the sum of their covalent radii plus 0.1 Å, and hollows of different stacking aren't told apart.", "search": "The learned potential PET-MAD began 18 scans and 40 guesses with the bonds half made, and refined the lowest, which it also tried at 24 other places. Another learned potential climbed from 32 copies of the lowest tops. DFT tried 2 of the lowest paths, and a lower one may exist. Moves between sites and conformers are taken to be faster than the step. One calculator jumped between all these structures, which is the likely cause of any warning on its trajectory's energy.", "known_errors": ["Against 15 barriers of small molecules on Ru, Rh, Ir and NiAl, derived from measurements (three are those of functionals that match molecular beams, one of them RPBE), the mean absolute error was 0.41 eV (46% of the mean size) in rev-vdW-DF2, 0.50 (55%) in r²SCAN+rVV10, 0.35 (39%) in optB88-vdW and 0.16 (18%) in RPBE. On average rev-vdW-DF2 put the 7 from the gas 0.56 eV (77%) too low, the 5 splittings on the surface 0.29 eV (31%) too low and the 3 recombinations 0.28 eV (22%) too high. In rev-vdW-DF2, 29 differences between them of over 0.2 eV (0.87 on average) were 58% off, and 86% had the right sign. So rev-vdW-DF2 missed our pass mark (0.2 eV and 25%, with differences under 50% off and 85% right in sign). RPBE met it. Trends between faces are barely tested. No measured case had a halogen, a precursor or a large ligand, or was on Mo or a silicide.", "No measured case had B, Si, P, a bare cluster or a C–C scission, and the error in an energy of formation grows with each atom.", "A random 162 steps were searched again on PET-MAD alone, about three times as hard and from another seed. In rev-vdW-DF2 its top was over 0.1 eV lower (about 14% of a typical barrier) in 24, and that much higher in 11. Only 10 of the lower ones were converged saddles that lead to the products, and those were at most 0.5 eV lower.", "As a test of the program alone, VASP made r²SCAN+rVV10 single points on the same structures for 1099 steps of smaller fragments without spin. Its barriers differed from our DFT code's by a mean 0.004 eV (0.6% of their mean size), and by at most 0.03."], "outcome": "The top is a saddle that was converged on DFT's forces, with a negative curvature along its mode. DFT relaxations from its two sides gave the structures before and after it. Those could stop at 0.05 eV/Å, so either may be a shelf and no true minimum.", "top_above_the_reactants_eV": {"rev-vdW-DF2": 2.57, "r²SCAN+rVV10": 2.95, "optB88-vdW": 2.56, "RPBE": 2.62, "range": "0.39 eV, 15% of their mean size (0.39 eV without RPBE)"}, "reaction_energy_eV": {"rev-vdW-DF2": 0.72, "r²SCAN+rVV10": 1.14, "optB88-vdW": 0.65, "RPBE": 0.71, "range": "0.49 eV, 61% of their mean size (0.49 eV without RPBE)", "signs": "agree"}, "rates": {"about": "By transition-state theory, at kT/h over the highest in free energy of the top and the two sides, with no tunnelling, diffusion or count of equivalent paths. Where two fragments meet, a constant is per site, and is to be multiplied by both coverages. The adsorbate's atoms vibrate harmonically on a rigid slab, with imaginary modes and those under 50 cm⁻¹ raised to that, which understates the entropy of what is loosely bound.", "°C": [200, 300, 400], "forward": {"rev-vdW-DF2_zero_point_change_to_the_top_eV": -0.08, "rev-vdW-DF2_prefactor_over_the_top_at_300_°C_per_s": "4.2e+12", "log10_rate_constant_per_s": {"rev-vdW-DF2": [-14.0, -9.3, -6.0], "r²SCAN+rVV10": [-18.1, -12.7, -8.9], "optB88-vdW": [-13.9, -9.2, -6.0], "RPBE": [-14.5, -9.8, -6.4], "range": [4.2, 3.5, 2.9], "range_without_RPBE": [4.2, 3.5, 2.9]}}, "backward": {"rev-vdW-DF2_zero_point_change_to_the_top_eV": -0.04, "rev-vdW-DF2_prefactor_over_the_top_at_300_°C_per_s": "1.1e+13", "log10_rate_constant_per_s": {"rev-vdW-DF2": [-6.3, -2.9, -0.5], "r²SCAN+rVV10": [-5.9, -2.6, -0.2], "optB88-vdW": [-7.0, -3.5, -1.0], "RPBE": [-7.0, -3.5, -1.0], "range": [1.1, 0.9, 0.8], "range_without_RPBE": [1.1, 0.9, 0.8]}}}, "in_rev-vdW-DF2": {"apart": {"C2*": "C to 1 Al and 1 Cu (×2)", "C*": "C to 3 Al and 2 Cu"}, "along_the_path": {"before": {"eV_against_the_top_on_the_structures_mesh": -2.49, "parting_C1–C2_Å": 1.35, "bonded": "C to 2 Al and 2 Cu; C to 2 Al"}, "top": {"eV_against_the_top_on_the_structures_mesh": 0.0, "parting_C1–C2_Å": 2.15, "bonded": "C to 3 Al and 2 Cu; C to 2 Al and 1 Cu"}, "after": {"eV_against_the_top_on_the_structures_mesh": -1.89, "parting_C1–C2_Å": 3.06, "bonded": "C to 3 Al and 2 Cu (×2)"}}, "at_the_top": {"bonds_to_the_slab_Å": {"C1–Al(s)": [2.02, 2.15, 2.19], "C1–Cu(s)": [2.04, 2.08], "C2–Al(s)": [1.94, 1.97], "C2–Cu(s)": [2.13]}, "bader_charge_e": -3.25, "bader_charges_e": {"C1": -1.74, "C2": -1.52}, "work_function_eV": {"clean": 4.09, "with_it": 4.3}, "d_band_centre_of_the_bonded_atoms_when_clean_eV": -3.7, "largest_move_of_a_slab_atom_Å": 0.76, "wavenumbers_cm-1": "309i 325 338 392 461 652", "structure_Å": "C1 0.00 0.00 0.58; C2 -0.59 2.06 0.74; Cu(s) 0.04 0.11 -1.50; Al(s) 1.28 1.76 0.34; Cu(s) -1.07 -1.62 -0.06; Al(s) -2.01 0.74 0.39; Al(s) 1.45 -1.36 0.21; Cu(s) -0.86 2.57 -1.31"}}, "notes_on_the_results": {"doubts": ["The top moves an atom of the slab by 0.76 Å, so it doesn't simply lie on the face as that was cut."]}, "run_times": ["a search for a fragment's poses with the learned potential PET-MAD (117 atoms): 153 s on 16 vCPUs (Intel Xeon).", "a search for a step's saddles with the learned potential PET-MAD (117 atoms): 696 s on 16 vCPUs (AMD EPYC).", "rev-vdW-DF2 search for a saddle and its ends in our DFT code, with the learned potential PET-MAD choosing the steps (117 atoms): 915 s on 16 vCPUs (Intel Xeon).", "rev-vdW-DF2 relaxation of a slab in our DFT code (115 atoms): 109 s on 16 vCPUs (Intel Xeon).", "rev-vdW-DF2 single point on a slab in our DFT code, with a search for lower electronic states, 3 runs (115 to 117 atoms): 31 to 521 s each on 16 vCPUs (AMD EPYC).", "r²SCAN+rVV10 single point on a slab in our DFT code, with a search for lower electronic states, 2 runs (115 to 117 atoms): 435 to 564 s each on 16 vCPUs (Intel Xeon).", "optB88-vdW single point on a slab in our DFT code, with a search for lower electronic states, 2 runs (115 to 117 atoms): 45 to 135 s each on 16 vCPUs (AMD EPYC, Intel Xeon).", "RPBE single point on a slab in our DFT code, with a search for lower electronic states, 2 runs (115 to 117 atoms): 45 to 65 s each on 16 vCPUs (AMD EPYC).", "searches for saddles and their ends with a learned potential, and not DFT (117 atoms): 16 s on one shared H100.", "rev-vdW-DF2 force constants of an adsorbate by finite differences in our DFT code (117 atoms): 307 s on 16 vCPUs (AMD EPYC)."]}